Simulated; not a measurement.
{"formula": "Mg3NiCl8", "space_group": "R-3m", "property": "altermagnetism and spin splitting", "method": {"name": "r²SCAN+U+rVV10 (U = 2.4 eV on Ni)", "program": "dft", "known_error": "Its classing of a given order agreed with a second analysis for all 137 antiferromagnets in our tests, so it is as sure as the calculated order and structure."}, "notes": ["These values belong to the calculated collinear order, which may well not be the real one, and another order would have others.", "The remaining notes are on the crystal's structure and ground state.", "In our tests on five chlorides and bromides, the gap in r²SCAN with a U was up to 1.5 eV too narrow.", "r²SCAN+U+rVV10 can choose the wrong magnetic order, or give one to a crystal that really has none."], "structure": {"cell": {"a": 7.163, "c": 17.475}, "sites": [["Mg", "9d", 0.5, 0, 0.5], ["Ni", "3b", 0, 0, 0.5], ["Cl", "6c", 0, 0, 0.2452], ["Cl", "18h", 0.1625, 0.8375, 0.5777]], "relaxed_in": "r²SCAN+U+rVV10 (U = 2.4 eV on Ni)", "starting_structure": "a calculated one from the Alexandria database"}, "values": {"is_altermagnet": false, "largest_spin_moment_within_a_sphere_μB": 1.68}, "ground_state": {"method": "r²SCAN+U+rVV10", "program": "dft", "energy_above_hull_meV_per_atom": 6, "magnetic_order": "antiferromagnetic"}, "notes_on_the_results": {"notes": ["In the calculated order, spins are opposed in 2/3 of the Ni–Ni pairs at 7.14 Å and in 2/3 at 7.16 Å. The real crystal's pattern can be another.", "It isn't an altermagnet, since a translation takes one spin's atoms to the other's, which makes the two spins' bands the same at every k-point. None of the orders that were searched is one.", "The remaining notes are on the crystal's structure and ground state.", "The crystal's relaxation began in space group C2/m with 12 atoms in the primitive cell, and ended within 0.03 Å of the higher symmetry of space group R-3m."]}}